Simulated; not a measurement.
{"formula": "Fe3Al2Si", "space_group": "P-3m1", "property": "electron–phonon coupling and superconductivity", "method": {"name": "An attempt at harmonic phonons and their coupling to the electrons by linear response in r²SCAN, without spin–orbit coupling, and then at the isotropic Eliashberg equations, with an assumed μ* of 0.13, the conventional value (arXiv:cond-mat/9604124), which we take at the phonons' root mean square energy", "program": "dft", "known_error": "In our tests on 39 superconductors it gave 0.3 to 5.5 times the measured transition temperature, and typically 1.3 times, on 20 its λ was typically 1.5 times the value inferred from experiment, and a few metals that hardly superconduct, or don't, got transitions of up to 12 K."}, "notes": ["With an eighth of the points on the mesh for the Fermi surface, λ comes out within 1%. The full mesh's density of states is within 3% of the converged one. The phonons' own mesh wasn't refined. At q = (0.5, 0, 0) and q = (0.5, 0, 0.5) in the reciprocal axes of the cell that is given, where a distortion would double the primitive cell, the phonons are merely interpolated, so an instability there could be missed.", "The remaining notes are on the crystal's structure and ground state.", "r²SCAN puts the magnetic metals Cr, Fe and Co too low in energy beside many of their compounds, so one that has been made can seem unstable, most of all where that element is among its competing phases.", "r²SCAN can give a metal moments that are too large, or that the real one lacks, and can choose the wrong order."], "caution": "Some of these results are doubtful; see the notes after them.", "values": {"electron_phonon_coupling_lambda": null, "superconducting_temperature_K": null}, "structure": {"cell": {"a": 3.974, "c": 4.907}, "sites": [["Fe", "1a", 0, 0, 0], ["Fe", "2d", "1/3", "2/3", 0.3474], ["Al", "2d", "1/3", "2/3", 0.8432], ["Si", "1b", 0, 0, 0.5]], "relaxed_in": "r²SCAN", "starting_structure": "a calculated one from the Alexandria database"}, "ground_state": {"method": "r²SCAN", "program": "dft", "energy_above_hull_meV_per_atom": 66, "magnetic_order": "antiferromagnetic", "kind_of_order_is_decided_in_this_method": false}, "notes_on_the_results": {"notes": ["No value is given. The ground state has moments, which a run in PBEsol didn't keep, and this calculation is of the crystal without them.", "The run's numbers follow all the same. They may be far off.", "The DFT code relaxed the crystal again in r²SCAN, where its volume is 2.1% smaller. Linear response gave its harmonic phonons and their coupling to the electrons, on a mesh that stands for a supercell 12 Å wide. The electrons' smearing of 0.4 eV, with which the phonons were calculated, can hide a weak charge-density wave. For the sums over the Fermi surface, the phonons and their coupling were interpolated onto a much denser mesh.", "Coupling: λ = 0.29, with 1.05 states per eV per atom at r²SCAN's Fermi level. The density of states is averaged over much less than 0.1 eV, and a mean over that range differs from it. The phonons that couple have a logarithmic mean of 26.5 meV and a root mean square of 29.4 meV, so λ⟨ω²⟩ = 247 meV². That product goes inversely as the mass of the atoms that move, so it weighs light atoms most, and compares the strength of scattering only between crystals of like masses. The highest phonon is 53.1 meV.", "Phonons under 26.3 meV give half of λ. By wavevector, the 45% of the zone that couples most strongly gives half. The three lowest of the 18 branches give 37%. By the atoms that move, Fe gives 0.19, Al gives 0.06 and Si gives 0.04.", "Transition: the isotropic Eliashberg equations give none down to 0.1 K with an assumed repulsion of μ* = 0.13, or even 0.10.", "The coupling makes the electrons 1 + λ = 1.29 times as heavy, and with that their heat capacity over the temperature is γ = 19.18 mJ/(mol K²) per formula unit. The bands alone give a plasma energy of E = 4.7 eV and a Fermi speed of v = 0.30 × 10⁶ m/s, in the mean over directions. With no isotropic transition, no gap, penetration depth or coherence length is given.", "The remaining notes are on the crystal's structure and ground state.", "The magnetic order is undecided, since the lowest states are too close to rank with confidence.", "In its magnetic order, a distortion strains the crystal by up to 1.7% and shifts atoms by up to 0.05 Å, which is averaged out in the structure that is given."]}, "run_times": {"this_property": ["r²SCAN single point, 2 runs (6 atoms): 6 s (144 k-points) and 15 s (1,690 k-points) on 4 vCPUs (Intel Xeon).", "r²SCAN relaxation (6 atoms, 800 k-points, 6 steps): 29 s on 4 vCPUs (Intel Xeon).", "r²SCAN DFPT electron–phonon coupling with its ground state, Boltzmann resistivity and Eliashberg equations (6 atoms, 486 k-points, 18-point q-mesh, 9,216-point fine k- and q-mesh): 25 min on 16 vCPUs (Intel Xeon).", "Together these used 6.7 vCPU-hours."]}}